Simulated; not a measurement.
{"formula": "Sr4SnBiO", "space_group": "Cmcm", "property": "relaxed structure and formation energy", "method": {"name": "r²SCAN+rVV10", "program": "dft"}, "notes": ["The values with spin–orbit coupling rest on a further run, with no atom moved and the spins started along c. All the others leave it out.", "The hull is built from a list of measured and predicted phases of these elements, in the same method. Most of those were relaxed by a learned potential and then loosely by DFT, which in a few left the potential's cell as it was.", "Without spin–orbit coupling, which lowers free atoms of Tl, Pb, Bi and Po, the cohesive energy is too high.", "The states at the Fermi level are averaged over about 0.1 eV.", "A label such as Sr1 counts that element's sites, in the structure's order.", "Our list of phases has no other structure of this formula, so none was compared."], "caution": "Some of these results are doubtful; see the notes after them.", "values": {"formation_energy_eV_per_atom": -1.513, "energy_above_hull_meV_per_atom": 97, "cohesive_energy_eV_per_atom": 3.89, "band_gap_eV": 0.0, "states_at_fermi_level_per_eV_per_atom": 0.52, "unenhanced_sommerfeld_coefficient_mJ_per_K2_per_mol_of_atoms": 1.22, "density_g_per_cm3": 5.29, "volume_Å3_per_atom": 31.11, "magnetic_order": "antiferromagnetic", "kind_of_order_is_decided_in_this_method": false, "net_moment_μB_per_formula_unit": 0.0, "formation_energy_with_spin_orbit_eV_per_atom": -1.512, "band_gap_with_spin_orbit_eV": 0.0, "states_at_fermi_level_with_spin_orbit_per_eV_per_atom": 0.51, "dimensions_of_bonding": 3, "is_polar": false, "nearest_neighbours_Å": {"Sr–O": 2.51, "Sr–Bi": 3.39, "Sr–Sn": 3.4}, "neighbours": {"Sr1": "1 O at 2.84 Å, 3 Sn (1 at 3.40 and 2 at 3.59 Å) and 2 Bi at 3.59 Å", "Sr2": "1 O at 2.86 Å, 3 Bi (1 at 3.39 and 2 at 3.58 Å) and 2 Sn at 3.59 Å", "Sr3": "2 O at 2.51 Å (180° apart), 2 Sn at 3.45 Å and 2 Bi at 3.46 Å", "Sn": "9 Sr (1 at 3.40, 4 at 3.45 and 4 at 3.59 Å)", "Bi": "9 Sr at 3.39 to 3.59 Å", "O": "6 Sr (4 at 2.51, 1 at 2.84 and 1 at 2.86 Å) [OSr₆ octahedron, uneven bonds]"}, "shortest_distances_of_other_pairs_Å": {"Sr–Sr": 3.55}, "lowest_mixture_of_other_formulas": [{"formula": "Sr4Bi2O", "space_group": "I4mm", "share_of_atoms": 0.5, "formation_energy_eV_per_atom": -1.739, "structure_is_from": "the Materials Project"}, {"formula": "Sr3SnO", "space_group": "Pm-3m", "share_of_atoms": 0.357, "formation_energy_eV_per_atom": -1.744, "structure_is_from": "the Materials Project"}, {"formula": "SrSn", "space_group": "Cmcm", "share_of_atoms": 0.143, "formation_energy_eV_per_atom": -0.819, "structure_is_from": "the Materials Project"}], "energy_above_that_mixture_meV_per_atom": 97}, "structure": {"cell": {"a": 7.118, "b": 17.226, "c": 7.103}, "sites": [["Sr", "4c", 0, 0.0844, 0.25], ["Sr", "4c", 0, 0.4155, 0.25], ["Sr", "8d", 0.25, 0.25, 0], ["Sn", "4c", 0, 0.887, 0.25], ["Bi", "4c", 0, 0.6122, 0.25], ["O", "4c", 0, 0.2493, 0.25]], "relaxed_in": "r²SCAN+rVV10", "before_relaxation": {"source": "a calculated one from the Alexandria database", "space_group": "Cmcm", "cell": {"a": 7.14, "b": 17.716, "c": 7.138}, "sites": [["Sr", "4c", 0, 0.0775, 0.25], ["Sr", "4c", 0, 0.4128, 0.25], ["Sr", "8d", 0.25, 0.25, 0], ["Sn", "4c", 0, 0.8858, 0.25], ["Bi", "4c", 0, 0.6103, 0.25], ["O", "4c", 0, 0.2589, 0.25]]}}, "notes_on_the_results": {"notes": ["DFT reaches this structure both by itself and after a learned potential has taken the relaxation's first steps. No distortion of lower symmetry was looked for, except any that an order of spins or orbitals brings, so the crystal may be unstable against one.", "The formation energy is relative to fcc Sr (ferromagnetic in r²SCAN+rVV10, unlike the real metal; the moments lower that metal by about 8 meV per Sr atom), grey Sn, rhombohedral Bi and O₂ molecules.", "The magnetic order is undecided, since the lowest states are too close to rank with confidence. Only some starts reach its moments, and DFT often gives such a metal moments that the real one lacks, so this one's may not be real.", "Spin–orbit coupling takes its largest spin moment from 0.19 to 0.12 μB."], "on_the_method": {"known_error": "On compounds with a large volume per atom in our tests, it missed measured formation enthalpies by 0.06 eV per atom and volumes by 1.7% on average. Its competing phases and elements may have used any of our builds. Put on one zero, their energies agreed within 0.13 meV per atom in nine of ten, but about one magnetic run in fifty ended in another state."}}, "run_times": {"relaxation_and_ground_state": ["The learned potential PET-MAD, first guess at the structure, which DFT may not use (14 atoms): 13 s on 4 vCPUs (Intel Xeon).", "r²SCAN+rVV10 single point, 5 runs (14 atoms): from 12 s (72 k-points, light settings) to 19 s (24 k-points, spin-polarised) on 4 vCPUs (AMD EPYC), summing to 76 s.", "r²SCAN+rVV10 single point, 12 runs: from 6 s (14 atoms, 72 k-points, spin-polarised, light settings) to 50 s (28 atoms, 100 k-points, spin-polarised) on 16 vCPUs, summing to 4.5 min.", "r²SCAN+rVV10 relaxation, 3 runs: from 7 s (14 atoms, 36 k-points, 4 steps) to 56 s (28 atoms, 60 k-points, spin-polarised, 5 steps) on 16 vCPUs (AMD EPYC), summing to 83 s.", "r²SCAN+rVV10 single point with band energies (28 atoms, 100 k-points, bands at 86 k-points, spin-polarised): 1.9 min on 16 vCPUs (AMD EPYC).", "r²SCAN+rVV10 single point with density of states (28 atoms, 24 k-points, 192-point k-mesh for the density of states, spin-polarised): 43 s on 16 vCPUs (AMD EPYC).", "r²SCAN+rVV10+SOC single point with density of states (28 atoms, 24 k-points, 192-point k-mesh for the density of states): 3.0 min on 16 vCPUs (AMD EPYC).", "Together these used 3.2 vCPU-hours."]}}